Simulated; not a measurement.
{"material": "amorphous Nb₀.₇Mg₀.₃O₂.₀₅ on 4H-SiC", "family": "amorphous insulators on GaN and silicon carbide", "design": {"channel": "4H-SiC", "host": "Nb", "guest": "Mg", "share": 0.3, "nitrogen": 0}, "what": "one cell of amorphous Nb₀.₇Mg₀.₃O₂.₀₅", "formula": "Mg10Nb24O70", "method": "Quenched from the melt with the learned potential PET-MAD, which also gave the vibrations, and relaxed with its cell in r²SCAN (our DFT code). The gap with vibrations is from one snapshot, so its difference from the gap at rest is noisy. A gap is at Γ. It passes over one filled level for every 20 anions, and up to as many empty ones that are spread over fewer than ten atoms. The number of empty levels that are passed over is 0 in r²SCAN, 0 in HSE06, and in dielectric-dependent PBE0 0 at rest and 1 in the snapshot. So those four gaps may not all end on the same level. With no empty level passed over in each, and the same filled ones, the gaps would be 3.40, 4.46, 5.20 and 4.88 eV. Our DFT code is version 0.2.0, and VASP is version 6.6.1, in our patched build r10. PET-MAD gives forces in two ways, as the gradient of its energy and by a quicker direct prediction, which needn't agree with it. This cell was quenched with the gradient, and the glasses in the method's own check against measurements with the direct forces. The optical permittivity is from r²SCAN in VASP.", "check_against_measurements": {"summary": "Barriers for holes were compared with 18 photoemission values from three groups, mostly of simple oxides on GaN. A change of insulator within one group's values was 0.63 eV off, against 1.03 eV for predicting no change, but among the metal oxides alone it was hardly better than predicting no change. Barriers for electrons failed the same check (1.6 eV off, no better than no change), and oxynitrides, the interface's own dipole and the other properties are unchecked.", "properties": {"barrier for holes": {"bar": "missed, with an error in a change of 0.63 eV, where 0.5 was allowed and predicting no change gives 1.03", "least_change_taken_as_resolved": "0.65 eV"}}, "failed": {"barrier for electrons": "an error in a change of 1.63 eV, against a bar of 0.50 and 1.60 for predicting no change"}}, "known_limit": "Against 12 measured cases on GaN and SiC, ten of this method's conduction edges were within about 0.8 eV, as often high as low. MgO's was about 3 eV too low, and that of an oxide of Al and Ti 1.5 eV too high. So a change in the barrier for electrons between insulators was no better than predicting none.", "caveats": ["By our own rule, a cell is partly crystallised if its cations' strongest Bragg peak is over half a perfect crystal's. Glassy ones have 0.15 to 0.4 of it, and some lie between.", "The hybrid's gaps of these glasses can miss those of real films by about 2 eV either way. Silica's is 9.9 eV against a measured 8.9 (Afanas'ev and Stesmans, 2000), and MgO's barriers on GaN are 2.3 eV for holes and 0.1 for electrons, against a measured 1.2 and 2.8 (Supardan and colleagues, 2019)."], "quench_ps": 14.7, "partly_crystallised": false, "density_g_cm3": 4.081, "optical_permittivity_zz": 4.04, "gap_ev": {"r2scan": 3.402, "hse06": 4.458, "dielectric_dependent_pbe0": 5.202, "dielectric_dependent_pbe0_with_vibrations": 5.028}, "cations": {"Mg": {"anions_around": 4.9, "median_bond_angstrom": 2.031}, "Nb": {"anions_around": 5.458, "median_bond_angstrom": 1.959}}, "largest_force_left_ev_angstrom": 0.043, "structure_from_learned_potential": {"lattice_angstrom": [[11.41, 0.0, 0.0], [0.0, 11.41, 0.0], [0.0, 0.0, 11.41]], "sites_fractional": [["O", 0.9934, 0.3609, 0.3444], ["O", 0.4393, 0.492, 0.8997], ["O", 0.1697, 0.8225, 0.2946], ["O", 0.2498, 0.2928, 0.7679], ["O", 0.4196, 0.6723, 0.606], ["O", 0.9205, 0.833, 0.3799], ["O", 0.8409, 0.57, 0.0559], ["O", 0.0791, 0.6202, 0.3963], ["Nb", 0.2361, 0.3499, 0.6076], ["O", 0.4102, 0.2968, 0.209], ["Nb", 0.3653, 0.6169, 0.0119], ["O", 0.2742, 0.1491, 0.3628], ["O", 0.7554, 0.9642, 0.181], ["Nb", 0.1829, 0.389, 0.0713], ["Nb", 0.551, 0.0293, 0.7129], ["O", 0.3709, 0.2751, 0.553], ["Mg", 0.3124, 0.1053, 0.535], ["O", 0.5292, 0.426, 0.6827], ["O", 0.3178, 0.0682, 0.1273], ["O", 0.0784, 0.9434, 0.5218], ["Mg", 0.4729, 0.3579, 0.0368], ["Nb", 0.488, 0.9313, 0.4273], ["Nb", 0.4115, 0.1325, 0.2344], ["O", 0.6317, 0.1669, 0.6399], ["O", 0.5607, 0.1128, 0.1577], ["O", 0.3036, 0.7142, 0.1398], ["Nb", 0.7816, 0.8179, 0.3004], ["O", 0.3261, 0.6801, 0.8161], ["O", 0.762, 0.1675, 0.3784], ["O", 0.1981, 0.888, 0.7753], ["Mg", 0.0379, 0.77, 0.5154], ["O", 0.8006, 0.1093, 0.007], ["O", 0.4013, 0.9415, 0.2887], ["O", 0.8259, 0.5196, 0.7342], ["Nb", 0.8875, 0.9718, 0.0786], ["O", 0.9665, 0.8672, 0.961], ["Mg", 0.6224, 0.1052, 0.9965], ["O", 0.4333, 0.5191, 0.1183], ["O", 0.5709, 0.6562, 0.7693], ["Mg", 0.6664, 0.0687, 0.2843], ["O", 0.3043, 0.3088, 0.9968], ["O", 0.208, 0.4846, 0.2107], ["O", 0.4941, 0.2032, 0.924], ["Nb", 0.4446, 0.541, 0.7437], ["Nb", 0.1185, 0.9578, 0.9028], ["Mg", 0.5379, 0.3034, 0.5688], ["Mg", 0.3802, 0.4522, 0.2778], ["O", 0.0289, 0.1213, 0.3851], ["O", 0.499, 0.7424, 0.9851], ["O", 0.063, 0.4292, 0.6125], ["Nb", 0.4724, 0.6297, 0.4573], ["O", 0.1914, 0.3775, 0.4363], ["Nb", 0.3399, 0.1941, 0.8619], ["Nb", 0.2999, 0.7879, 0.6913], ["O", 0.641, 0.3888, 0.0352], ["O", 0.6337, 0.6109, 0.5226], ["O", 0.0285, 0.0409, 0.7483], ["O", 0.9828, 0.6539, 0.8774], ["O", 0.4019, 0.107, 0.7178], ["O", 0.865, 0.3092, 0.1053], ["O", 0.1399, 0.2587, 0.1824], ["O", 0.0188, 0.0882, 0.9795], ["Nb", 0.9286, 0.2276, 0.969], ["Mg", 0.9142, 0.3794, 0.6954], ["O", 0.9956, 0.9927, 0.1865], ["O", 0.5162, 0.4793, 0.3917], ["O", 0.7371, 0.6679, 0.3189], ["O", 0.461, 0.8715, 0.761], ["O", 0.6225, 0.9814, 0.8587], ["Mg", 0.0488, 0.9511, 0.3447], ["Nb", 0.1957, 0.664, 0.2675], ["O", 0.7487, 0.7665, 0.8514], ["O", 0.2233, 0.5365, 0.9893], ["O", 0.0666, 0.6589, 0.1375], ["O", 0.8507, 0.0341, 0.5683], ["O", 0.6939, 0.3548, 0.511], ["O", 0.3632, 0.9294, 0.5395], ["Nb", 0.9513, 0.6953, 0.0371], ["O", 0.1557, 0.1814, 0.5779], ["O", 0.8544, 0.7935, 0.1319], ["Nb", 0.1313, 0.2356, 0.3429], ["O", 0.3237, 0.6079, 0.3634], ["Nb", 0.5785, 0.7926, 0.8545], ["O", 0.3036, 0.4884, 0.6542], ["O", 0.19, 0.884, 0.019], ["O", 0.9128, 0.247, 0.583], ["O", 0.0513, 0.3527, 0.9826], ["O", 0.5032, 0.7627, 0.3801], ["Nb", 0.7641, 0.4343, 0.1187], ["Nb", 0.7083, 0.4976, 0.433], ["Nb", 0.7739, 0.1736, 0.5337], ["Nb", 0.028, 0.4713, 0.4524], ["O", 0.9224, 0.7353, 0.6363], ["Mg", 0.285, 0.897, 0.1651], ["O", 0.8685, 0.5163, 0.4788], ["O", 0.8809, 0.2761, 0.8296], ["O", 0.5119, 0.0968, 0.3986], ["O", 0.7206, 0.4378, 0.2733], ["O", 0.6645, 0.9128, 0.3733], ["Nb", 0.8603, 0.6701, 0.7642], ["O", 0.5906, 0.9429, 0.5886], ["Nb", 0.0197, 0.0758, 0.5952], ["O", 0.1897, 0.7314, 0.5972], ["O", 0.2385, 0.0808, 0.9031]]}, "structure_after_r2scan": {"lattice_angstrom": [[11.323, 0.145, 0.043], [0.145, 11.32, 0.405], [0.043, 0.405, 11.422]], "sites_fractional": [["O", 0.9809, 0.3665, 0.33], ["O", 0.4704, 0.5052, 0.9053], ["O", 0.1707, 0.8151, 0.2887], ["O", 0.2867, 0.3201, 0.7548], ["O", 0.4229, 0.6707, 0.6205], ["O", 0.927, 0.8309, 0.3951], ["O", 0.8221, 0.5779, 0.0748], ["O", 0.0762, 0.6083, 0.3822], ["Nb", 0.245, 0.3421, 0.5911], ["O", 0.4094, 0.2878, 0.201], ["Nb", 0.3663, 0.6223, 0.0022], ["O", 0.2579, 0.1383, 0.3409], ["O", 0.8002, 0.9924, 0.2294], ["Nb", 0.173, 0.3997, 0.0521], ["Nb", 0.5521, 0.0286, 0.7132], ["O", 0.3786, 0.2579, 0.5402], ["Mg", 0.3188, 0.1002, 0.5059], ["O", 0.5115, 0.4435, 0.6794], ["O", 0.3295, 0.065, 0.1067], ["O", 0.0815, 0.9427, 0.525], ["Mg", 0.4737, 0.3621, 0.0363], ["Nb", 0.4806, 0.9028, 0.4253], ["Nb", 0.4111, 0.1218, 0.225], ["O", 0.6339, 0.1711, 0.6513], ["O", 0.567, 0.0978, 0.1607], ["O", 0.2983, 0.7142, 0.1247], ["Nb", 0.7927, 0.8187, 0.3101], ["O", 0.3568, 0.6793, 0.8202], ["O", 0.7315, 0.1802, 0.3914], ["O", 0.2109, 0.8871, 0.7777], ["Mg", 0.0207, 0.7787, 0.5458], ["O", 0.804, 0.118, 0.0191], ["O", 0.3938, 0.9292, 0.2863], ["O", 0.8255, 0.5073, 0.7503], ["Nb", 0.9033, 0.9848, 0.0954], ["O", 0.9684, 0.8791, 0.9704], ["Mg", 0.6293, 0.1147, 0.9999], ["O", 0.4251, 0.514, 0.1154], ["O", 0.6372, 0.6696, 0.7784], ["Mg", 0.6617, 0.0663, 0.3012], ["O", 0.3018, 0.3172, 0.9891], ["O", 0.1926, 0.4773, 0.1937], ["O", 0.4976, 0.2116, 0.9272], ["Nb", 0.497, 0.576, 0.7547], ["Nb", 0.1193, 0.9662, 0.8956], ["Mg", 0.5351, 0.3243, 0.5617], ["Mg", 0.3692, 0.4369, 0.2712], ["O", 0.0189, 0.1221, 0.3824], ["O", 0.5086, 0.7475, 0.9987], ["O", 0.0763, 0.4141, 0.6057], ["Nb", 0.4315, 0.585, 0.4711], ["O", 0.1846, 0.3587, 0.4154], ["Nb", 0.3437, 0.2047, 0.8667], ["Nb", 0.2992, 0.7923, 0.6793], ["O", 0.6432, 0.3814, 0.0542], ["O", 0.6126, 0.5941, 0.5185], ["O", 0.0222, 0.0344, 0.7459], ["O", 0.9638, 0.6533, 0.8813], ["O", 0.408, 0.1022, 0.734], ["O", 0.8738, 0.3152, 0.1059], ["O", 0.1216, 0.2572, 0.1569], ["O", 0.02, 0.0968, 0.9775], ["Nb", 0.9303, 0.2388, 0.9636], ["Mg", 0.9125, 0.3811, 0.6777], ["O", 0.031, 0.9914, 0.1831], ["O", 0.4961, 0.4473, 0.4108], ["O", 0.7592, 0.6619, 0.3383], ["O", 0.4927, 0.8614, 0.7663], ["O", 0.6296, 0.986, 0.8737], ["Mg", 0.0569, 0.9495, 0.3496], ["Nb", 0.1844, 0.6618, 0.249], ["O", 0.7671, 0.7675, 0.9101], ["O", 0.2235, 0.5483, 0.9724], ["O", 0.0512, 0.67, 0.1266], ["O", 0.8512, 0.0357, 0.571], ["O", 0.7061, 0.3602, 0.5334], ["O", 0.3511, 0.9117, 0.5484], ["Nb", 0.9266, 0.7078, 0.0285], ["O", 0.1664, 0.1734, 0.5793], ["O", 0.8395, 0.8119, 0.1409], ["Nb", 0.1166, 0.2349, 0.3185], ["O", 0.3167, 0.5917, 0.3402], ["Nb", 0.6027, 0.8116, 0.8846], ["O", 0.3058, 0.4918, 0.5563], ["O", 0.1977, 0.8929, 0.012], ["O", 0.9223, 0.2455, 0.5729], ["O", 0.0443, 0.3702, 0.9575], ["O", 0.4681, 0.7395, 0.4051], ["Nb", 0.7629, 0.4307, 0.1356], ["Nb", 0.7201, 0.5062, 0.4413], ["Nb", 0.771, 0.1808, 0.541], ["Nb", 0.0311, 0.4596, 0.4426], ["O", 0.8883, 0.7384, 0.6497], ["Mg", 0.2841, 0.8971, 0.1581], ["O", 0.8783, 0.5074, 0.5032], ["O", 0.8786, 0.2714, 0.8193], ["O", 0.4878, 0.0805, 0.3903], ["O", 0.7143, 0.4374, 0.2914], ["O", 0.6493, 0.892, 0.3681], ["Nb", 0.8275, 0.6604, 0.7763], ["O", 0.5739, 0.9599, 0.5762], ["Nb", 0.0221, 0.0792, 0.5912], ["O", 0.179, 0.7251, 0.6139], ["O", 0.2229, 0.1011, 0.8833]]}, "run_times": ["r²SCAN and HSE06 on the channel's crystal in our DFT code (8 atoms): 8 s on 16 vCPUs (Intel Xeon).", "melt and quench of the insulator on the channel with PET-MAD, 10 runs (275 atoms): 616 to 1,737 s each on 16 vCPUs (AMD EPYC, Intel Xeon).", "r²SCAN relaxation of the stack in our DFT code, 10 runs (371 atoms): 213 to 599 s each on 16 vCPUs (AMD EPYC, Intel Xeon).", "melt, quench and vibrations of the glass with PET-MAD, on its energy's gradient, 6 runs (104 atoms): 3,598 to 3,818 s each on 4 vCPUs (AMD EPYC).", "r²SCAN relaxation of the glass in our DFT code, 6 runs (104 atoms): 143 to 731 s each on 16 vCPUs (AMD EPYC, Intel Xeon).", "levels of the glass in our DFT code, once with HSE06 and twice with dielectric-dependent PBE0, 6 runs (104 atoms): 203 to 387 s each on 16 vCPUs (AMD EPYC, Intel Xeon)."]}